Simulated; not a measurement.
{"formula": "CaZn2Sb2", "space_group": "P-3m1", "property": "point defect", "of": {"defect": "Zn on Sb's site"}, "method": {"name": "HSE06 supercell at one k-point, with the atoms held where r²SCAN+rVV10 left them after a search in PBEsol, and corrected for its size", "program": "VASP 6.6.1, with our DFT code for the band gap and the permittivities, and pydefect 0.10.1 for the correction"}, "notes": ["Only the nearest neighbours are listed, so longer bonds may be left out.", "The remaining notes are on the crystal's structure and ground state.", "With spin–orbit coupling a gap in r²SCAN+rVV10 is usually too narrow, so it needn't be nearer the real one than the gap without."], "caution": "Some of these results are doubtful; see the notes after them.", "structure": {"cell": {"a": 4.42, "c": 7.413}, "sites": [["Ca", "1a", 0, 0, 0], ["Zn", "2d", "1/3", "2/3", 0.3684], ["Sb", "2d", "1/3", "2/3", 0.7422]], "relaxed_in": "r²SCAN+rVV10", "starting_structure": "a measured one from the Crystallography Open Database"}, "values": {"host_band_gap_eV": 0.5, "stable_charges": [0, -1], "further_charges_may_be_stable": true, "transition_levels": [{"charges": "0/-1", "above_valence_band_eV": null, "below_conduction_band_eV": null}]}, "ground_state": {"method": "r²SCAN+rVV10", "program": "our DFT code", "energy_above_hull_meV_per_atom": 0, "magnetic_order": "none"}, "notes_on_the_results": {"notes": ["Charges from +1 to −3 were calculated, in a supercell of 50 atoms whose images lie 10.7 Å apart. There, at one mean-value k-point, away from Γ, VASP relaxed 17 defect structures with PBEsol, and then, with r²SCAN+rVV10, the best at each charge that the defect held. A relaxation stops, often at its first step in the second functional, once it is predicted to gain under 4 meV more in the first or 8 meV in the second, and that gain is counted. One that runs out of steps may have up to 50 meV left. The size correction (after Kumagai and Oba) uses a static permittivity of 19 to 22 by axis, from our DFT code's perturbation theory with r²SCAN. That functional gives this crystal a direct gap of only 0.16 eV, so the permittivity is a rough one, from a coarse k-mesh that avoids the points of high symmetry.", "VASP then ran HSE06 on five of the defect's structures and on the perfect cell, with the atoms held. Those are the states that were stable in r²SCAN or might become so, and the hybrid hasn't tested any other charge. The valence-band top is the perfect cell's highest level, moved by r²SCAN's step from its k-point to the true top, and the gap of 0.5 eV is HSE06's by our DFT code. Spin–orbit coupling is left out, and may narrow that gap by up to a few tenths of an eV.", "A carrier is widely spread in the hybrid. In so small a cell its exchange with itself and the size correction then make its level too deep, so that isn't settled. In our tests such acceptors came out 0.15 to 0.35 eV deeper than measured.", "A charge of +1 isn't counted, since its last carriers are probably the band's own, which only so small a cell holds near the defect.", "As the Fermi level rises through the gap, the defect's charge seems to go from +1 to 0, then −1. (+1/0) isn't settled, and came out 0.03 eV above the valence-band top and 0.48 eV below the conduction-band bottom. (0/−1) isn't settled, and came out 0.10 eV above the valence-band top and 0.40 eV below the conduction-band bottom.", "Counting from the valence-band top, the study from r²SCAN+rVV10's energies, in the same gap, has (0/−1) shallow, under 0.01 eV from the valence-band top by a hydrogen-like model; (−1/−2) at 0.45 eV.", "At a charge of −1, it has 4 Zn at 2.40 to 2.55 Å and 3 Ca at 3.04 to 3.19 Å, where Sb had 4 Zn at 2.68 to 2.77 Å and 3 Ca at 3.19 Å. At a charge of 0, with one unpaired electron, it has 4 Zn at 2.41 to 2.57 Å and 3 Ca at 3.08 to 3.15 Å, where Sb had 4 Zn at 2.68 to 2.77 Å and 3 Ca at 3.19 Å. At a charge of +1, it has 4 Zn at 2.41 to 2.58 Å and 3 Ca at 3.13 to 3.23 Å, where Sb had 4 Zn at 2.68 to 2.77 Å and 3 Ca at 3.19 Å.", "At a charge of +1 a carrier has a wide orbital, which in so small a cell gains up to 0.10 eV too much by exchange with itself, so it may be bound that much less.", "The remaining notes are on the crystal's structure and ground state.", "In r²SCAN+rVV10, a gap as narrow as this crystal's is often half the real one, or less."], "on_the_method": {"known_error": "This sort of defect wasn't checked systematically, but donors' levels deeper than 0.1 eV were 0.3 eV from measured ones on average, and anion vacancies' 0.5 eV."}}, "run_times": {"this_property": ["Our DFT code, r²SCAN single point, 2 runs (5 atoms): 6 s (75 k-points) and 7 s (375 k-points) on 4 vCPUs (AMD EPYC).", "Our DFT code, r²SCAN single point with band energies, 3 runs (5 atoms, 240 k-points): from 7 s (bands at 3 k-points) to 18 s (bands at 139 k-points) on 4 vCPUs, summing to 33 s.", "Our DFT code, HSE06 single point (5 atoms, 144 k-points): 20 s on 16 vCPUs (AMD EPYC).", "Our DFT code, HSE06 single point with band energies (5 atoms, 144 k-points, bands at 4 k-points): 43 s on 16 vCPUs (AMD EPYC).", "Our DFT code, r²SCAN single point with band energies (5 atoms, 196 k-points, bands at 4 k-points): 7 s on 4 vCPUs (AMD EPYC).", "Our DFT code, r²SCAN DFPT permittivity and Born charges with their ground state (5 atoms, 75 k-points): 2.3 min on 4 vCPUs (AMD EPYC).", "Our DFT code, r²SCAN DFPT Γ-point phonons with their ground state (5 atoms, 75 k-points): 4.5 min on 4 vCPUs (AMD EPYC).", "pydefect, finite-size charge corrections, 23 runs: 2 to 4 s each on 4 vCPUs (AMD EPYC), summing to 55 s.", "Its runs, timed or not, include those on the perfect crystal, and the semilocal search for the defect's structures."]}}